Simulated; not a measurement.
{"formula": "Hf2V3Mn", "space_group": "R-3m", "property": "optical response and colour of a metal", "method": {"name": "r²SCAN", "program": "dft", "known_error": "In our tests on 21 metals, its reflectance near 633 nm missed the measured one by 4 percentage points in the median, but by 19 to 28 in copper, TiN and AuAl₂, and in an earlier test by 38 in VN."}, "notes": ["The spectrum is that of independent particles, without local fields or spin–orbit coupling. The free electrons' damping isn't calculated, but taken as 0.1 eV. The transitions between bands are smeared by 0.1 eV, and their lifetimes, which would smooth peaks and dips, are left out.", "A reflectance is a flat surface's at normal incidence, and the colour is that of its mirror reflection in daylight. They and ε are means over polarisations. The film is free-standing and has that mean ε, and the sunlight is AM1.5G. The sphere is far smaller than the wavelength, and a value for a range is a mean over photon energy.", "These are the figures of the magnetic order that is given, and can change much with that order. The plasma energy and colour can be far off if the moments are false.", "The lowest plasmon is taken as the first energy at which ε₁ rises through zero with an ε₂ under 2, or under 5 if that zero is sharp. The strongest peak of energy loss can lie far higher. Over 8 eV ε₁ often grazes zero, so the plasmon can be many eV wide, and another zero could have counted. Its energy hasn't been tested against measurement.", "The remaining notes are on the crystal's structure and ground state.", "r²SCAN can give a metal moments that are too large, or that the real one lacks, and can choose the wrong order."], "structure": {"cell": {"a": 5.21, "c": 12.416}, "sites": [["Hf", "6c", 0, 0, 0.3748], ["V", "9d", 0.5, 0, 0.5], ["Mn", "3a", 0, 0, 0]], "relaxed_in": "r²SCAN", "starting_structure": "a calculated one from the Alexandria database"}, "values": {"unscreened_plasma_energy_of_free_electrons_eV": 3.04, "least_unscreened_plasma_energy_over_polarisations_eV": 2.98, "polarisation_of_plasmon_and_onset": "none, as they are those of the mean ε", "lowest_plasmon_eV": 8.96, "interband_onset_eV": null, "reflectance_percent": {"450 nm": 56, "550 nm": 62, "633 nm": 65, "650 nm": 64}, "permittivity_at_633_nm": {"ε1": -4.8, "ε2": 35}, "interband_ε2": {"0.5 eV": 82, "0.75 eV": 42, "1 eV": 31, "1.25 eV": 36, "1.5 eV": 37, "2 eV": 33, "3 eV": 16, "5 eV": 7.7}, "plasmonic_quality_−ε1/ε2_at_633_nm": 0.14, "colour_CIELAB": {"L*": 83, "a*": 1, "b*": 5, "C*": 5}, "sunlight_absorbed_by_an_opaque_piece_percent": 39, "daylight_through_a_10_nm_film_percent": 17, "width_of_hyperbolic_range_eV": 0.0, "absorption_of_a_small_sphere_in_water_um2_per_um3": {"400 to 700 nm": 13, "700 to 1350 nm": 3.6}, "mean_interband_ε2_from_800_to_2500_nm": 41}, "ground_state": {"method": "r²SCAN", "program": "dft", "energy_above_hull_meV_per_atom": 0, "magnetic_order": "ferrimagnetic"}, "notes_on_the_results": {"notes": ["The free electrons' plasma energy is 3.04 eV (3.1 across c and 3.0 along c). The mean ε₁ first rises through zero at 0.88 eV, but with an ε₂ of 35 that is too damped to count as a plasmon. The lowest zero that is sharp, or has little loss, is the plasmon at 8.96 eV.", "The mean ε₂ of the transitions between bands is already over 1 at 0.3 eV, the lowest energy that is looked at, so no onset is given. A clear window, in which it stays under 1 just above the plasmon, is looked for only where the plasmon lies under 5 eV.", "The absorption of a small sphere of it in water has no strong, clear peak between 0.5 and 5 eV, but rises to 69 μm² per μm³ by 5 eV. The sphere's plasmon needs ε₁ near −3.5 and a small ε₂.", "From 3.24 eV to 3.45 eV, ε₁ is negative for one polarisation and positive for another, and that is the widest of several such stretches. But to count as hyperbolic it has to be larger in size than ε₂ in both, and no such range is 0.05 eV wide. Within that stretch it comes nearest at 3.36 eV, where ε is −2.1 + 17i across c and 0.97 + 16i along c."]}, "run_times": {"this_property": ["r²SCAN single point with independent-particle optics (6 atoms, 1,024 k-points, 115 bands, k·p interpolation between the k-points, spin-polarised): 2.5 min on 4 vCPUs (AMD EPYC)."]}}